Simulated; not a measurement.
{"material": "amorphous SiO₂/largely crystalline HfO₂ with an oxide layer of 75% Tc and 25% Ba", "family": "dipole layers between amorphous silica and largely crystalline hafnia", "design": {"dopant": "Tc", "codopant": "Ba", "share": 25}, "added_cations_1e14_per_cm2": {"Ba": 1.81, "Tc": 5.44}, "method": "Learned potentials made this structure. NEP89 quenched the two films, and PET-MAD relaxed them, and then, with every mass set to 25 u, melted the middle of the stack at 5000 K, held it at 3200 K for 4.5 ps, cooled it to 1400 K in 9 ps and then to 100 K, and relaxed it. r²SCAN at 500 eV (PAW, Γ point, dipole correction) then relaxed it for up to 12 steps, towards 0.12 eV/Å. Atoms tagged 0 stayed where the potentials put them, and those tagged 2 moved as one body. The undoped stacks' and crystalline oxides' values were calculated beforehand in the DFT code, with the same PAW files. A threshold shift is the vacuum step of a blank, which is the same stack with a layer of HfO₂, less this stack's. In trials with Tc alone, no chain of bonds joined the silica to the hafnia in 8 of 11 cells. The shift of such a cell is that of two separate faces with the oxide between them, and not of a bonded gate stack.", "check_against_measurements": "This method missed its check: for six elements, differences between mean shifts were 0.32 V off, where 0.25 was allowed and predicting no change gives 0.44. That supports a large change's direction, and not its size. The other quantities are unchecked. No measured shift was compared for Ba. No measured shift was compared for Tc.", "limits": "There is no silicon channel, gate metal or fixed charge, and the layer was put at the interface by hand. The potentials have no explicit long-range electrostatics. PET-MAD's energies favour large dipoles more than r²SCAN's do, so it probably exaggerates differences between layers. The slab's free faces can set its gap. The melt's height is fixed by an assumed volume for each oxide, which the added thickness mostly repeats.", "note": "This is one small glass. Its step scatters from glass to glass by 0.6 to 1.2 V, depending on the layer, so only the mean of many is a prediction. A state's shares are as the DFT code divides it among the atoms, and another division would give other shares.", "zero_of_the_shifts": "The blank only adds HfO₂ to HfO₂, which should shift nothing, yet its vacuum step lies 0.26 ± 0.05 V from that of the stack with no layer, for an unknown cause. So the zero of these shifts is unsure by about that much, and those from the blank were mostly more negative than the measured ones.", "r2SCAN": {"vacuum_step_hafnia_less_silica_eV": -1.341, "slab_gap_eV": 1.152, "highest_filled_state_shares": {"Si": 0.04, "O": 0.94, "Hf": 0.0, "Tc": 0.0, "Ba": 0.02}, "lowest_empty_state_shares": {"Si": 0.0, "O": 0.47, "Hf": 0.03, "Tc": 0.5, "Ba": 0.0}, "threshold_shift_V": -0.681, "largest_force_left_eV_per_angstrom": 0.424, "dopants": {"Ba": {"effective_coordination_number": 4.89, "oxygen_bond_angstrom": 2.714, "share_of_its_oxygens_on_Si": 0.33, "share_of_its_oxygens_on_Hf": 0.22}, "Tc": {"effective_coordination_number": 4.03, "oxygen_bond_angstrom": 1.734, "share_of_its_oxygens_on_Si": 0.0, "share_of_its_oxygens_on_Hf": 0.5}}, "Si_O_Si_bridges": 47, "oxygens_on_one_Si": 2, "O_O_bonds": 0}, "structure_from_the_learned_potentials": {"cell_angstrom": [10.5, 10.5, 32.0], "elements": "Si O Si O Si O Si Si O O O Si O Si O O O Si O O O O Si O Si O O O O Si O O O O O O Si Si Si Si Si O O O O O Si O O O O O O O O O Si O O O Si Si O O O Si O Si O O Si Si O O Hf Hf O O Hf O Hf O O O O Hf Hf O Hf O Hf O O Hf O O O O O Hf O Hf O O O O Hf O O O O Hf O O Hf O O Hf Hf O O Hf O Hf Hf O Hf O O O Hf O O O Hf O O O O O O Hf Hf O O O O Tc O O O O O O Tc O O Tc O O Tc O O O O O Ba O O O Tc Tc O O Ba", "tags": "0101000011111101111111011001100100101110100001111000001000010100110100101212211221211221122211122111212111112212111122111222121212212212221212221111111111111111111111111111111", "positions_angstrom": [[3.743, 9.258, 7.427], [5.069, 3.811, 10.979], [0.996, 9.025, 6.586], [3.143, 2.049, 10.789], [5.669, 6.847, 7.594], [3.729, 0.395, 7.641], [1.188, 6.043, 6.267], [9.689, 3.949, 6.035], [8.508, 9.377, 12.869], [2.07, 8.167, 12.981], [8.608, 4.15, 12.66], [8.736, 1.28, 9.488], [1.638, 6.992, 10.028], [1.725, 5.454, 10.555], [6.398, 7.084, 9.019], [7.761, 6.724, 13.194], [4.35, 2.413, 13.12], [7.394, 5.293, 12.537], [0.327, 4.724, 10.1], [9.075, 0.138, 10.612], [6.09, 4.587, 13.192], [1.717, 2.44, 13.042], [3.985, 4.706, 6.388], [9.192, 1.59, 12.771], [2.985, 1.773, 12.416], [5.349, 4.508, 5.462], [6.988, 3.467, 7.296], [8.738, 2.657, 10.38], [2.999, 0.141, 12.589], [10.188, 5.199, 8.701], [9.614, 4.097, 7.662], [0.4, 10.223, 12.729], [8.946, 6.193, 8.985], [3.477, 3.138, 6.626], [1.721, 5.608, 12.18], [4.702, 2.614, 8.708], [5.515, 3.254, 12.419], [8.678, 7.829, 12.39], [3.912, 3.247, 10.019], [4.295, 1.884, 7.324], [8.33, 2.69, 11.948], [2.595, 9.152, 6.278], [4.532, 5.652, 7.638], [8.241, 4.316, 5.33], [0.747, 9.041, 8.197], [2.896, 4.538, 9.88], [1.137, 6.83, 13.161], [8.188, 7.857, 10.839], [10.189, 7.289, 12.51], [8.18, 1.117, 6.292], [0.695, 7.567, 5.919], [9.844, 1.242, 8.301], [0.072, 10.287, 6.098], [0.232, 5.026, 5.449], [1.59, 9.481, 10.659], [2.716, 5.594, 5.863], [6.854, 4.629, 6.144], [5.634, 1.477, 6.511], [7.288, 1.22, 8.702], [6.792, 2.282, 12.17], [9.772, 1.103, 6.65], [9.428, 0.069, 12.22], [5.046, 8.304, 7.091], [3.22, 8.6, 8.82], [7.246, 5.473, 10.931], [7.687, 6.644, 9.893], [6.85, 6.189, 6.654], [1.732, 8.489, 9.418], [0.929, 5.877, 7.878], [10.278, 2.436, 5.851], [1.818, 9.6, 12.259], [7.044, 1.832, 7.206], [6.948, 5.007, 22.209], [3.002, 3.045, 24.657], [3.012, 10.136, 22.502], [1.753, 6.537, 26.244], [5.856, 4.791, 26.668], [9.348, 10.074, 21.012], [8.162, 6.622, 22.564], [0.606, 4.788, 26.67], [1.753, 3.039, 26.244], [9.54, 6.459, 21.033], [8.251, 3.038, 24.658], [7.101, 8.27, 22.272], [8.743, 4.878, 16.262], [9.665, 8.287, 25.14], [7.003, 3.039, 26.244], [1.462, 2.74, 20.638], [2.751, 3.093, 22.616], [0.608, 8.288, 26.664], [4.415, 8.291, 25.139], [5.53, 10.041, 24.854], [9.394, 4.74, 23.0], [7.936, 10.082, 22.426], [4.08, 10.431, 20.91], [0.608, 1.29, 26.667], [8.25, 6.542, 24.657], [1.654, 1.387, 22.824], [3.243, 6.696, 17.966], [6.911, 9.845, 18.644], [3.049, 4.793, 26.616], [2.819, 3.575, 19.375], [0.279, 6.536, 24.854], [3.982, 3.062, 21.015], [1.617, 5.084, 19.542], [4.268, 8.309, 16.002], [0.218, 1.186, 21.395], [9.57, 8.284, 23.009], [0.281, 3.04, 24.854], [2.999, 10.038, 24.656], [0.112, 9.62, 16.763], [9.666, 4.787, 25.141], [6.743, 0.09, 20.42], [4.1, 4.687, 23.131], [3.2, 6.438, 22.551], [6.551, 3.19, 20.714], [8.3, 1.293, 26.615], [1.752, 10.038, 26.241], [5.317, 1.42, 21.203], [9.458, 2.998, 21.06], [8.538, 0.471, 17.997], [9.666, 1.29, 25.14], [5.857, 1.289, 26.669], [7.001, 6.54, 26.243], [8.043, 3.139, 22.486], [3.05, 8.289, 26.614], [0.113, 8.282, 21.201], [3.05, 1.291, 26.609], [3.907, 8.305, 23.007], [8.297, 4.79, 26.612], [4.415, 4.791, 25.141], [1.713, 7.241, 21.563], [8.301, 8.29, 26.616], [8.25, 10.041, 24.658], [0.159, 4.7, 20.99], [5.529, 3.04, 24.855], [3.0, 6.54, 24.657], [5.858, 8.292, 26.667], [8.518, 8.676, 18.636], [0.277, 10.038, 24.854], [7.02, 5.768, 19.592], [4.418, 1.289, 25.138], [7.004, 10.04, 26.245], [5.529, 6.542, 24.853], [7.498, 3.035, 18.011], [9.39, 1.291, 22.986], [5.852, 0.309, 17.086], [8.941, 3.789, 17.574], [2.643, 3.15, 17.333], [4.221, 1.352, 23.01], [4.742, 4.482, 19.087], [0.384, 0.655, 19.143], [6.861, 1.375, 22.591], [3.237, 0.652, 16.264], [6.63, 10.415, 15.472], [4.337, 1.753, 18.757], [7.419, 8.948, 15.811], [5.864, 4.899, 20.414], [0.352, 8.503, 19.152], [9.647, 4.71, 18.886], [4.697, 7.323, 17.295], [1.329, 9.892, 21.454], [5.594, 8.277, 18.507], [5.497, 10.254, 14.252], [4.752, 6.095, 21.113], [1.645, 4.771, 22.376], [0.701, 6.692, 17.235], [5.103, 2.695, 16.068], [5.642, 6.052, 16.739], [10.1, 2.665, 17.004], [9.979, 9.92, 18.298], [3.959, 1.948, 17.039], [0.989, 6.245, 14.638], [7.734, 1.121, 15.065], [0.249, 3.602, 14.394]]}, "structure_after_r2SCAN": {"cell_angstrom": [10.5, 10.5, 32.0], "elements": "Si O Si O Si O Si Si O O O Si O Si O O O Si O O O O Si O Si O O O O Si O O O O O O Si Si Si Si Si O O O O O Si O O O O O O O O O Si O O O Si Si O O O Si O Si O O Si Si O O Hf Hf O O Hf O Hf O O O O Hf Hf O Hf O Hf O O Hf O O O O O Hf O Hf O O O O Hf O O O O Hf O O Hf O O Hf Hf O O Hf O Hf Hf O Hf O O O Hf O O O Hf O O O O O O Hf Hf O O O O Tc O O O O O O Tc O O Tc O O Tc O O O O O Ba O O O Tc Tc O O Ba", "tags": "0101000011111101111111011001100100101110100001111000001000010100110100101212211221211221122211122111212111112212111122111222121212212212221212221111111111111111111111111111111", "positions_angstrom": [[3.743, 9.258, 7.427], [5.053, 3.894, 10.94], [0.996, 9.025, 6.586], [3.101, 2.149, 10.779], [5.669, 6.847, 7.594], [3.729, 0.395, 7.641], [1.188, 6.043, 6.267], [9.689, 3.949, 6.035], [8.548, 9.378, 12.831], [2.124, 8.252, 12.908], [8.621, 4.16, 12.656], [8.737, 1.291, 9.482], [1.606, 7.04, 10.028], [1.733, 5.498, 10.531], [6.398, 7.084, 9.019], [7.842, 6.736, 13.181], [4.31, 2.54, 13.086], [7.424, 5.319, 12.528], [0.335, 4.748, 10.105], [9.094, 0.143, 10.588], [6.096, 4.654, 13.174], [1.674, 2.514, 13.043], [3.985, 4.706, 6.388], [9.119, 1.568, 12.777], [2.954, 1.88, 12.402], [5.349, 4.508, 5.462], [6.988, 3.467, 7.296], [8.751, 2.663, 10.379], [3.011, 0.244, 12.572], [10.188, 5.199, 8.701], [9.614, 4.097, 7.662], [0.423, 10.282, 12.702], [8.946, 6.193, 8.985], [3.477, 3.138, 6.626], [1.766, 5.664, 12.159], [4.702, 2.614, 8.708], [5.497, 3.344, 12.384], [8.716, 7.846, 12.34], [3.904, 3.306, 9.988], [4.295, 1.884, 7.324], [8.318, 2.704, 11.942], [2.595, 9.152, 6.278], [4.532, 5.652, 7.638], [8.241, 4.316, 5.33], [0.747, 9.041, 8.197], [2.898, 4.602, 9.824], [1.183, 6.922, 13.084], [8.183, 7.874, 10.811], [10.243, 7.341, 12.402], [8.18, 1.117, 6.292], [0.695, 7.567, 5.919], [9.844, 1.242, 8.301], [0.072, 10.287, 6.098], [0.232, 5.026, 5.449], [1.617, 9.568, 10.619], [2.716, 5.594, 5.863], [6.854, 4.629, 6.144], [5.634, 1.477, 6.511], [7.288, 1.22, 8.702], [6.762, 2.365, 12.12], [9.772, 1.103, 6.65], [9.439, 0.081, 12.19], [5.046, 8.304, 7.091], [3.22, 8.6, 8.82], [7.266, 5.484, 10.927], [7.691, 6.65, 9.883], [6.85, 6.189, 6.654], [1.733, 8.526, 9.417], [0.929, 5.877, 7.878], [10.278, 2.436, 5.851], [1.847, 9.694, 12.214], [7.044, 1.832, 7.206], [6.841, 5.536, 22.182], [2.898, 3.582, 24.639], [2.917, 10.678, 22.49], [1.649, 7.074, 26.226], [5.753, 5.329, 26.649], [9.256, 10.6, 20.952], [8.063, 7.153, 22.552], [0.503, 5.325, 26.652], [1.65, 3.577, 26.225], [9.436, 6.998, 21.012], [8.148, 3.576, 24.64], [6.992, 8.781, 22.32], [9.06, 5.544, 16.25], [9.561, 8.824, 25.121], [6.9, 3.577, 26.226], [1.342, 3.354, 20.657], [2.687, 3.638, 22.592], [0.505, 8.825, 26.646], [4.312, 8.829, 25.121], [5.427, 10.578, 24.836], [9.301, 5.282, 22.976], [7.842, 10.599, 22.397], [3.902, 11.007, 20.853], [0.505, 1.827, 26.648], [8.147, 7.08, 24.639], [1.583, 1.948, 22.807], [3.26, 7.245, 17.267], [6.83, 10.275, 18.747], [2.946, 5.33, 26.598], [2.684, 4.156, 19.381], [0.175, 7.073, 24.836], [3.884, 3.562, 20.941], [1.528, 5.672, 19.456], [4.994, 8.628, 15.565], [0.132, 1.728, 21.412], [9.47, 8.819, 22.981], [0.178, 3.577, 24.835], [2.896, 10.576, 24.638], [-0.034, 10.332, 16.874], [9.562, 5.325, 25.122], [6.614, 0.426, 20.572], [4.022, 5.22, 23.095], [3.118, 6.983, 22.526], [6.473, 3.73, 20.662], [8.197, 1.83, 26.597], [1.648, 10.575, 26.223], [5.24, 1.915, 21.163], [9.361, 3.528, 21.084], [8.405, 1.055, 18.271], [9.562, 1.827, 25.122], [5.754, 1.827, 26.651], [6.898, 7.078, 26.224], [7.934, 3.672, 22.48], [2.947, 8.827, 26.596], [0.03, 8.796, 21.194], [2.946, 1.829, 26.591], [3.809, 8.843, 22.984], [8.194, 5.328, 26.594], [4.312, 5.328, 25.122], [1.634, 7.756, 21.515], [8.197, 8.828, 26.598], [8.146, 10.578, 24.64], [0.053, 5.236, 20.998], [5.426, 3.577, 24.837], [2.897, 7.077, 24.639], [5.755, 8.83, 26.648], [8.431, 9.173, 18.647], [0.173, 10.576, 24.836], [6.939, 6.304, 19.582], [4.314, 1.827, 25.12], [6.9, 10.577, 26.227], [5.426, 7.079, 24.834], [7.396, 3.778, 17.711], [9.296, 1.795, 22.976], [6.059, 0.578, 16.962], [8.951, 4.379, 17.518], [2.759, 3.088, 17.652], [4.149, 1.891, 22.98], [4.661, 4.993, 19.048], [0.355, 1.252, 19.237], [6.786, 1.925, 22.562], [3.399, 0.522, 16.899], [7.05, 11.097, 15.414], [5.014, 1.999, 18.83], [8.11, 9.788, 15.547], [5.769, 5.42, 20.368], [0.3, 9.08, 19.155], [9.532, 5.164, 18.959], [4.891, 7.718, 16.976], [1.196, 10.408, 21.546], [5.515, 8.712, 18.328], [6.07, 10.897, 14.075], [4.675, 6.636, 21.063], [1.576, 5.323, 22.352], [0.614, 7.389, 16.998], [4.899, 2.688, 15.978], [5.866, 6.363, 16.788], [10.064, 3.155, 17.066], [9.887, 10.524, 18.446], [4.145, 1.972, 17.296], [1.008, 6.416, 14.582], [7.922, 2.054, 15.266], [0.251, 3.789, 14.386]]}, "run_times": ["melt and quench of 2 cells with the learned potential PET-MAD, 64 runs (175 atoms): 2,248 to 10,662 s each on 4 vCPUs (AMD EPYC, Intel Xeon).", "r²SCAN relaxation, 127 runs (175 atoms): 218 to 2,602 s each on 16 vCPUs (AMD EPYC, Intel Xeon).", "HSE06 single point, 2 runs (175 atoms): 895 to 1,028 s each on 16 vCPUs (AMD EPYC)."]}